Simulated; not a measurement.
{"formula": "In2Mo2O7(SeO3)2·H2O", "space_group": "C2/c", "property": "band gap", "method": {"name": "HSE06, without phonons or spin–orbit coupling, but for the values that name the coupling", "program": "dft"}, "notes": ["HSE06's band edges were sought on its k-mesh, at points where the ground state's bands lie at or near their edges, and where its own levels pointed to a narrower gap. So a place that symmetry doesn't fix is usually taken from those bands, and is only rough.", "Coordinates of k are in the reciprocal axes of the conventional cell."], "values": {"band_gap_eV": 4.49, "gap_type": "indirect", "valence_top_at": "near k = (0.55, 0.23, 0.21)", "conduction_bottom_at": "zone-boundary point k = (1, 0, 0)", "least_direct_gap_eV": 4.53, "least_direct_gap_at": "near k = (0.83, 0.14, 0.08)", "band_gap_with_spin_orbit_eV": 4.48}, "structure": {"cell": {"a": 20.36, "b": 5.594, "c": 13.812, "beta": 132.23}, "sites": [["In", "8f", 0.2309, 0.1498, 0.0952], ["Mo", "8f", 0.1028, 0.1404, 0.2954], ["H", "8f", 0.0293, 0.2822, 0.8266], ["Se", "8f", 0.1189, 0.3507, 0.5672], ["O", "4e", 0, 0.2822, 0.25], ["O", "4e", 0, 0.8212, 0.25], ["O", "8f", 0.0661, 0.064, 0.1473], ["O", "8f", 0.1218, 0.3926, 0.0043], ["O", "8f", 0.1355, 0.1367, 0.4946], ["O", "8f", 0.1641, 0.3992, 0.3358], ["O", "8f", 0.1866, 0.099, 0.8996], ["O", "8f", 0.2228, 0.3375, 0.7161]], "relaxed_in": "r²SCAN", "starting_structure": "a measured one from the Crystallography Open Database"}, "ground_state": {"method": "r²SCAN", "program": "dft", "energy_above_hull_meV_per_atom": 0, "band_gap_eV": 3.52, "magnetic_order": "none"}, "notes_on_the_results": {"notes": ["At their nearest, the two edges' k-points lie 0.30 Å⁻¹ apart.", "The gap with spin–orbit coupling is HSE06's, less the 0.01 eV that the coupling takes from the gap in r²SCAN on this structure."], "on_the_method": {"known_error": "In our tests on 35 oxides of early transition metals to which it gave over 4 eV, HSE06's gap was always wider than the measured one, mostly an edge of absorption, by 1.0 eV on average."}}, "run_times": {"this_property": ["HSE06 single point with band energies (44 atoms, 16 k-points, bands at 6 k-points): 63 s on 16 vCPUs (AMD EPYC).", "r²SCAN+SOC single point with band energies (44 atoms, 24 k-points, with a search for the band edges over many further k-points): 42 s on 16 vCPUs (AMD EPYC).", "Together these used 28 vCPU-minutes.", "Of these, the runs added for a study of the band edges with spin–orbit coupling (methods run: r²SCAN+SOC) used 11 vCPU-minutes.", "A calculation may also rest on runs that weren't added for it."]}}